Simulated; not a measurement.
{"material": "amorphous Al₇₁Si₁₆Ba₈Sr₅ oxide", "nominal_atomic_percent": {"Al": 28.23, "Ba": 3.18, "O": 60.24, "Si": 6.36, "Sr": 1.99}, "how_its_cells_were_made": "The learned potential PET-MAD-S 1.6 cooled 6 melts of about 99 atoms (starting temperature 3300 to 3700 K) at 73 to 81 K/ps, with its pressure corrected to DFT's, to 45% of their starting temperature, and then to 300 K in a few ps. VASP, in r²SCAN+rVV10 without spin, then relaxed each glass's atoms and volume at 0 K. Springs kept the hot anions from pairing. So fast a quench leaves more disorder than a real glass has, and the composition may really crystallise or unmix.", "cell": "Number 6 of 6. One cell's values scatter about the glass's.", "atoms_in_the_cell": {"Al": 28, "Ba": 3, "O": 61, "Si": 7, "Sr": 2}, "structure": {"method": "A learned potential's quench, last relaxed in r²SCAN+rVV10 by our DFT code.", "cubic_cell_side_angstrom": 11.02, "positions_angstrom": {"Al": [[4.98, 8.45, 8.25], [7.61, 8.61, 1.53], [3.35, 10.42, 10.3], [3.34, 4.42, 9.78], [3.21, 2.62, 3.64], [2.21, 3.0, 6.4], [8.78, 1.54, 6.1], [3.03, 0.56, 1.54], [9.62, 10.79, 0.95], [10.9, 10.3, 5.49], [2.3, 9.45, 3.74], [10.28, 3.59, 7.06], [2.11, 5.38, 4.04], [1.73, 3.34, 0.73], [5.83, 6.81, 0.99], [4.61, 4.58, 5.45], [9.19, 8.6, 6.17], [9.17, 1.13, 3.45], [5.15, 1.95, 10.22], [7.66, 8.02, 9.43], [10.29, 8.99, 3.05], [1.71, 5.72, 7.38], [6.97, 10.86, 8.57], [9.69, 2.62, 1.12], [1.12, 8.93, 0.84], [6.68, 10.27, 6.04], [6.96, 0.72, 0.92], [6.54, 2.86, 4.13]], "Ba": [[3.36, 10.84, 6.62], [6.66, 4.81, 8.27], [9.94, 6.02, 0.72]], "O": [[6.12, 2.43, 0.75], [7.75, 1.66, 4.53], [6.29, 7.34, 8.53], [0.84, 4.25, 4.1], [3.47, 10.86, 3.13], [9.64, 3.49, 5.41], [10.66, 9.54, 0.23], [2.2, 6.27, 2.59], [7.51, 0.57, 6.97], [2.69, 4.84, 0.44], [4.17, 9.18, 9.56], [2.51, 2.23, 1.98], [6.56, 0.82, 9.98], [4.09, 1.33, 8.79], [8.97, 6.94, 6.65], [2.43, 10.1, 0.79], [9.5, 5.26, 3.35], [6.24, 5.17, 0.61], [4.94, 1.94, 3.66], [3.79, 8.11, 6.99], [5.93, 10.98, 2.2], [10.24, 9.75, 7.02], [2.47, 1.97, 5.03], [10.08, 2.63, 3.0], [9.1, 8.03, 2.25], [0.32, 6.66, 7.83], [4.95, 6.32, 5.41], [7.65, 8.99, 5.5], [1.51, 7.3, 0.35], [1.52, 10.24, 5.04], [7.11, 7.72, 0.06], [4.1, 0.8, 0.2], [6.21, 3.9, 5.48], [4.88, 3.64, 9.71], [9.93, 0.66, 5.06], [6.86, 3.93, 2.82], [8.33, 1.42, 1.83], [8.43, 3.79, 0.61], [9.06, 6.95, 9.29], [1.94, 0.15, 9.5], [1.77, 1.8, 7.62], [2.81, 5.59, 8.69], [9.43, 4.77, 8.01], [4.12, 7.0, 0.8], [1.02, 8.9, 2.64], [2.27, 2.85, 10.06], [8.11, 9.64, 9.01], [3.58, 4.32, 3.97], [0.09, 3.7, 0.83], [3.65, 3.91, 6.7], [2.34, 6.29, 5.65], [6.42, 7.64, 2.43], [0.94, 4.15, 6.9], [9.95, 10.68, 2.7], [5.77, 9.94, 7.56], [10.17, 1.22, 0.12], [5.43, 10.7, 4.91], [9.68, 2.03, 7.54], [3.46, 8.35, 4.38], [7.94, 10.19, 0.8], [10.25, 8.78, 4.75]], "Si": [[3.7, 7.33, 5.6], [2.67, 6.42, 1.07], [2.51, 1.59, 9.01], [9.78, 6.36, 7.95], [10.25, 3.99, 3.94], [6.91, 3.82, 1.2], [5.07, 0.27, 3.48]], "Sr": [[7.54, 6.44, 4.24], [10.43, 0.01, 9.01]]}}, "density": {"method": "The volume that VASP's r²SCAN+rVV10 gave after the learned potential's quench.", "known_error": "It was 4% from the measured density (root mean square) in 45 oxide glasses and dense films.", "g_per_cm3": 3.12}, "thermal_conductivity": {"method": "Calculated by the harmonic theory of Allen and Feldman, in r²SCAN+rVV10 without spin, by our plane-wave PAW DFT code. That relaxed the cell's atoms again at its volume, to 0.003 eV/Å, and found its force constants by perturbation theory, at 500 eV and Γ. They were interpolated to 4×4×4 wavevectors, with the long-ranged forces of the Born charges. A mode's diffusivity sums its couplings to the others by the heat flux, and we gave that sum's delta function a Gaussian's standard deviation of 1.4 meV, which is four spacings of the lower half of the modes. The modes have Bose–Einstein statistics, and the structure is frozen at every temperature. Anharmonicity, the long free paths of sound waves, any electrons' heat and a film's interfaces are left out.", "known_error": "It usually reads low, and it failed its check on films. For about 55 bulk oxide glasses at room temperature, it gave a median 0.8 of the measured value, and 0.65 to 1.1 for eight in ten. About a quarter of those were measured as diffusivities, which we multiplied by our own heat capacities. For 19 oxide and nitride films the median was 0.8 too, but that range was 0.5 to 1.6, and it predicted the changes between one laboratory's films no better than assuming none. In–Zn and In–Ga–Zn oxides read 0.45 to 0.75, and no oxide of Hf or Zr could be checked. Other temperatures are nearly unchecked, and the cold values can be much lower still, as Si₃N₄'s was at 100 K.", "at_300_k_w_per_m_k": 0.932, "along_x_y_and_z_at_300_k_w_per_m_k": [0.94, 0.95, 0.906], "by_temperature_w_per_m_k": {"100 K": 0.425, "150 K": 0.619, "200 K": 0.757, "250 K": 0.858, "300 K": 0.932, "400 K": 1.03, "500 K": 1.09, "600 K": 1.12}}, "dielectric_response": {"method": "Perturbation theory in r²SCAN+rVV10 by our DFT code, on a shifted 2×2×2 mesh, with the ions' part from the harmonic modes at Γ. One soft mode can dominate that part in a cell.", "known_error": "These weren't themselves checked against measurements. In 356 oxide cells both constants were a median 2% above those of a method in VASP, whose static constant erred by about 25% against measured oxides. That one was 1.6 to 1.8 times too high for five of nine films with much La or Zr, and only 0.4 to 0.6 of the four highest measured constants, those of Nb₂O₅, SrTa₂O₆, LaLuO₃ and a bismuth borate.", "electronic_dielectric_constant": 2.61, "static_dielectric_constant": 8.44, "mean_born_charges_e": {"Al": 2.62, "Ba": 2.63, "O": -1.76, "Si": 3.06, "Sr": 2.49}}, "run_times": ["r²SCAN+rVV10 relaxation, perturbation theory with a field and Allen–Feldman sums in our DFT code (101 atoms): 378 s on 16 vCPUs (AMD EPYC)."]}